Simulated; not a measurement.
{"formula": "Cs3BeCl5", "space_group": "I4/mcm", "property": "electric field gradients and quadrupole couplings", "method": {"name": "r²SCAN+rVV10", "program": "dft", "known_error": "In our tests on 74 crystals, 83 quadrupole couplings of various elements lay typically 10% from the measured ones, and within 25% four times in five, though small ones can be far off."}, "notes": ["The gradients are for atoms at rest. Vzz is the tensor's principal value of largest size. A coupling is the size of eQVzz/h, for the isotope's tabulated quadrupole moment Q (Stone, IAEA, INDC(NDS)-0833, 2021). A site's number counts its element's sites in the structure's order.", "The remaining notes are on the crystal's structure and ground state.", "The gap of a halide in r²SCAN+rVV10 is typically 25 to 35% too narrow, by our tests."], "values": {"sites": {"Cs1": {"Vzz_1e21_V_per_m2": -5.04, "asymmetry": 0.0, "isotope": "133Cs", "quadrupole_coupling_size_MHz": 0.418, "highest_NQR_line_MHz": 0.089}, "Cs2": {"Vzz_1e21_V_per_m2": -6.64, "asymmetry": 0.06, "isotope": "133Cs", "quadrupole_coupling_size_MHz": 0.551, "highest_NQR_line_MHz": 0.118}, "Be": {"Vzz_1e21_V_per_m2": 0.0}, "Cl1": {"Vzz_1e21_V_per_m2": 0.25, "asymmetry": 0.0, "Vzz_axis": "along c (towards a neighbouring Cs)", "isotope": "35Cl", "quadrupole_coupling_size_MHz": 0.494, "highest_NQR_line_MHz": 0.247}, "Cl2": {"Vzz_1e21_V_per_m2": 8.3, "asymmetry": 0.05, "Vzz_axis": "towards a neighbouring Be", "isotope": "35Cl", "quadrupole_coupling_size_MHz": 16.4, "highest_NQR_line_MHz": 8.2}}}, "structure": {"cell": {"a": 9.078, "c": 13.807}, "sites": [["Cs", "4a", 0, 0, 0.25], ["Cs", "8h", 0.1671, 0.6671, 0], ["Be", "4b", 0, 0.5, 0.25], ["Cl", "4c", 0, 0, 0], ["Cl", "16l", 0.1298, 0.6298, 0.3346]], "relaxed_in": "r²SCAN+rVV10", "starting_structure": "a calculated one from the Alexandria database"}, "ground_state": {"method": "r²SCAN+rVV10", "program": "dft", "energy_above_hull_meV_per_atom": 3, "magnetic_order": "none"}, "notes_on_the_results": {"notes": ["By Löwdin's projections, Cl1's p orbital along the axis of Vzz holds 1.83 electrons, and the two across it 1.82 each on average; Cl2's p orbital along the axis of Vzz holds 1.69 electrons, and the two across it 1.85 each on average. These counts move charge from anions to cations, so they compare only between sites with like neighbours, and to about 0.03 electron. In our tests an imbalance of under 0.2 electron followed the gradient poorly.", "At Be, Vzz is under 0.005 in size, and is counted as zero."]}, "run_times": {"this_property": ["r²SCAN+rVV10 single point with electric field gradients (18 atoms, 75 k-points): 42 s on 4 vCPUs (Intel Xeon).", "r²SCAN+rVV10 single point (18 atoms, 75 k-points): 56 s on 4 vCPUs (Intel Xeon).", "Together these used 6.5 vCPU-minutes."]}}